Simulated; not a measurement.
{"formula": "Mg2Ge3O8", "space_group": "C2/m", "property": "point defect", "of": {"defect": "Al on Mg's site"}, "method": {"name": "HSE06 supercell at one k-point, with the atoms held where r²SCAN left them after a search in PBEsol, and corrected for its size", "program": "VASP 6.6.1, with our DFT code for the band gap and the permittivities, and pydefect 0.10.1 for the correction", "known_error": "Twenty donors' levels were 0.13 eV from measured ones on average, but the eight deeper than 0.1 eV were 0.3 off and the worst 1.2."}, "notes": ["Charges from +1 to −1 were calculated, in a supercell of 78 atoms whose images lie 9.8 Å apart. There, at one mean-value k-point, away from Γ, VASP relaxed eleven defect structures with PBEsol, and then, with r²SCAN, the best at each charge that the defect held. A relaxation stops, often at its first step in the second functional, once it is predicted to gain under 4 meV more in the first or 8 meV in the second, and that gain is counted. One that runs out of steps may have up to 50 meV left. The size correction (after Kumagai and Oba) uses a static permittivity of 7.5 to 10.8 by axis.", "Only the nearest neighbours are listed, so longer bonds may be left out.", "The remaining notes are on the crystal's structure and ground state.", "The gap in r²SCAN is typically 20 to 30% too narrow, by our tests."], "caution": "Some of these results are doubtful; see the notes after them.", "values": {"host_band_gap_eV": 5.32, "stable_charges": [1, 0], "further_charges_may_be_stable": true, "transition_levels": [{"charges": "+1/0", "above_valence_band_eV": null, "below_conduction_band_eV": null}]}, "structure": {"cell": {"a": 9.912, "b": 5.691, "c": 4.882, "beta": 102.67}, "sites": [["Mg", "4i", 0.2874, 0, 0.8953], ["Ge", "2a", 0, 0, 0], ["Ge", "4h", 0, 0.2603, 0.5], ["O", "4i", 0.0999, 0, 0.3728], ["O", "4i", 0.3946, 0, 0.5992], ["O", "8j", 0.1135, 0.2262, 0.8697]], "relaxed_in": "r²SCAN", "starting_structure": "a calculated one from the Alexandria database"}, "ground_state": {"method": "r²SCAN", "program": "our DFT code", "energy_above_hull_meV_per_atom": 37, "magnetic_order": "none"}, "notes_on_the_results": {"notes": ["VASP then ran HSE06 on three of the defect's structures and on the perfect cell, with the atoms held. Those are the states that were stable in r²SCAN or might become so, and the hybrid hasn't tested any other charge. The valence-band top is the perfect cell's highest level, moved by r²SCAN's step from its k-point to the true top, and the gap of 5.3 eV is HSE06's by our DFT code.", "As the Fermi level rises through the gap, the defect's charge goes from +1 to 0. (+1/0) isn't settled: at a charge of 0, the study in r²SCAN, with self-interaction taken out, traps its electron, and the hybrid binds it less than that study does, and by under 0.6 eV if at all, on a structure from that study. It isn't known whether the defect can turn negative.", "Counting from the valence-band top, the study from r²SCAN's energies, in the same gap, has (+1/0) at 4.97 eV. That study's energy at a charge of 0 isn't plain r²SCAN's, whose self-interaction tends to spread a carrier. The trapped electron's energy is taken from its orbital, as calculated in the same structure without that carrier. Not all of that study's levels are settled.", "At a charge of +1, it has 5 O at 1.84 to 2.00 Å, where Mg had 5 O at 1.97 to 2.13 Å.", "With self-interaction taken out, the study in r²SCAN traps an electron 0.35 eV from the conduction-band bottom, at a charge of 0. Methods can differ by half an eV or more on such a carrier, even on one structure.", "At a charge of −1 the extra electrons spread widely from each of the search's usual starting structures that settled in PBEsol, whose conduction band lies too low. So four distorted starting structures were relaxed again at a k-point where that band lies 0.98 eV higher. The lowest structure that kept those electrons localised was relaxed in r²SCAN at the usual k-point, and kept them there too.", "These further numbers aren't settled. A state at a charge of 0 isn't counted, since a carrier is bound less than in r²SCAN with its self-interaction taken out. If it is counted, then by HSE06's own states, at +1, 0 and −1, (+1/0) lies 0.34 eV inside the conduction band.", "No starting structure put a second electron into the first one's distortion, so a state with two may lie lower than any here, which would deepen its level or add one.", "HSE06 often makes so wide a gap too narrow, by a few tenths of an eV or, in the widest, by over 2 eV, so levels may lie further from one edge or both than is given, and one just inside the true gap may be missed."]}, "run_times": {"this_property": ["Our DFT code, r²SCAN single point (13 atoms, 64 k-points): 5 s on 4 vCPUs (AMD EPYC 9R45).", "Our DFT code, HSE06 single point with band energies (13 atoms, 48 k-points, bands at 1 k-point): 29 s on 16 vCPUs (AMD EPYC).", "Our DFT code, r²SCAN single point with band energies (13 atoms, 150 k-points, bands at 4 k-points): 8 s on 4 vCPUs (Intel Xeon Platinum 8488C).", "Our DFT code, r²SCAN DFPT Γ-point phonons, permittivity and Born charges with their ground state (13 atoms, 64 k-points, further k-points of its own for the field's response): 82 s on 4 vCPUs (Intel Xeon Platinum 8259CL).", "pydefect, finite-size charge corrections, 20 runs: 2 s each on 4 vCPUs (AMD EPYC), summing to 40 s.", "Its runs, timed or not, include those on the perfect crystal, and the semilocal search for the defect's structures."]}}